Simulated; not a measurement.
{"formula": "Nd2Fe2O3Se2", "space_group": "I4/mmm", "property": "band gap", "method": {"name": "HSE06, without phonons or spin–orbit coupling", "program": "our DFT code", "known_error": "In our tests on 44 magnetic insulators of 3d metals, HSE06 missed the measured gap, mostly an edge of absorption, by 0.7 eV on average, and was usually too wide."}, "notes": ["Whether the gap is direct is judged in the zone of the magnetic cell, which is 4 times as large as the crystal's primitive cell and folds its bands.", "Real 4f levels can lie within the gap, and absorb light below it.", "Excitations within a partly filled d shell can absorb light far below this gap.", "The remaining notes are on the crystal's structure and ground state.", "Nd is calculated as trivalent, with its 4f electrons held in the core, so their moment and levels are left out. Its PAW file is pslibrary's, regenerated with an added f projector that was set by agreement with VASP.", "r²SCAN can choose the wrong magnetic order, or give one to a crystal that really has none.", "r²SCAN puts the magnetic metals Cr, Fe and Co too low in energy beside many of their compounds, so this crystal's energy above the hull may be too high."], "values": {"band_gap_eV": 2.89, "gap_type": "indirect", "least_direct_gap_eV": 3.0}, "structure": {"cell": {"a": 4.021, "c": 18.731}, "sites": [["Nd", "4e", 0, 0, 0.1863], ["Fe", "4c", 0, 0.5, 0], ["O", "2a", 0, 0, 0], ["O", "4d", 0, 0.5, 0.25], ["Se", "4e", 0, 0, 0.403]], "relaxed_in": "r²SCAN", "starting_structure": "a calculated one from the Materials Project"}, "ground_state": {"method": "r²SCAN", "program": "our DFT code", "energy_above_hull_meV_per_atom": 47, "band_gap_eV": 0.6, "magnetic_order_without_4f_moments": "antiferromagnetic"}, "run_times": {"this_property": ["Our DFT code, HSE06 single point with band energies (36 atoms, 12 k-points, bands at 4 k-points, spin-polarised): 14 min on 32 vCPUs (AMD EPYC)."]}}